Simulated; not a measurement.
{"series": "The ions of ReOₙ(OH), in the gas", "what_changes": "the number of O ligands, n", "about": "These values are gathered from the members' own records, and the series may have further members that aren't given here. A pair of members is compared in the methods that have both. The methods disagree on it if two put it in opposite orders, each by more than any stated margin, and it's otherwise too close to tell if one is within that margin. Signs are counted likewise. A percentage is null where the mean size is within the margin. Agreement between methods doesn't show that they're right.", "quantities": [{"quantity": "the vertical ionisation energy, in eV", "methods_and_checks": ["Single points in PySCF, in a triple-zeta basis with diffuse functions (quadruple zeta for CCSD(T)), on ωB97X-D3(BJ) structures, with a shared spin–orbit shift and, unless the value is vertical, zero-point energy. A member may never have been made. The check that follows covers only the members that are marked as within it. On 24 measured vertical ionisation energies of transition metals' compounds (d⁰ and d¹⁰ halides and oxides, metallocenes and two carbonyls), ωB97M-V is off by a mean of 0.22 eV (2.3%), which passes the limit of 5% that was set beforehand, as do its trends."], "members": [{"member": "Re(OH)", "ωB97M-V": 8.0, "PBE0-D3(BJ)": 7.63, "r²SCAN-D4": 7.54, "B2GP-PLYP-D3(BJ)": 7.85, "CCSD(T)": 7.81}, {"member": "ReO(OH)", "ωB97M-V": 8.63, "PBE0-D3(BJ)": 8.37, "r²SCAN-D4": 8.3, "B2GP-PLYP-D3(BJ)": 8.48, "CCSD(T)": 8.4}, {"member": "ReO2(OH)", "note": "In the reference determinant of B2GP-PLYP-D3(BJ), ReO2(OH)⁺ at the neutral's structure is a mixture of spins (⟨S²⟩ is 1.01, against 0.75 for a pure doublet), which makes B2GP-PLYP-D3(BJ) less sure.", "ωB97M-V": 9.78, "PBE0-D3(BJ)": 9.59, "r²SCAN-D4": 9.42, "B2GP-PLYP-D3(BJ)": 9.91, "CCSD(T)": 9.59}, {"member": "ReO3(OH)", "note": "In the reference determinant of B2GP-PLYP-D3(BJ), ReO3(OH)⁺ at the neutral's structure is a mixture of spins (⟨S²⟩ is 0.97, against 0.75 for a pure doublet), which makes B2GP-PLYP-D3(BJ) less sure.", "ωB97M-V": 12.05, "PBE0-D3(BJ)": 11.89, "r²SCAN-D4": 11.72, "B2GP-PLYP-D3(BJ)": 12.44, "CCSD(T)": 12.09}], "agreement": {"margin": 0.05, "all methods": {"on_each_member's_sign": {"agree": 4, "disagree": 0}, "on_each_pair's_order": {"agree": 6, "disagree": 0}}, "PBE0-D3(BJ) against ωB97M-V": {"on_each_member's_sign": {"agree": 4, "disagree": 0}, "on_each_pair's_order": {"agree": 6, "disagree": 0}, "mean_difference": -0.245, "mean_absolute_difference_as_percent_of_the_mean_size": 2.5, "mean_absolute_difference_in_changes_between_members_as_percent_of_their_mean_size": 5.3}, "r²SCAN-D4 against ωB97M-V": {"on_each_member's_sign": {"agree": 4, "disagree": 0}, "on_each_pair's_order": {"agree": 6, "disagree": 0}, "mean_difference": -0.37, "mean_absolute_difference_as_percent_of_the_mean_size": 3.8, "mean_absolute_difference_in_changes_between_members_as_percent_of_their_mean_size": 3.2}, "B2GP-PLYP-D3(BJ) against ωB97M-V": {"on_each_member's_sign": {"agree": 4, "disagree": 0}, "on_each_pair's_order": {"agree": 6, "disagree": 0}, "mean_difference": 0.055, "mean_absolute_difference_as_percent_of_the_mean_size": 2.1, "mean_absolute_difference_in_changes_between_members_as_percent_of_their_mean_size": 14.3}, "CCSD(T) against ωB97M-V": {"on_each_member's_sign": {"agree": 4, "disagree": 0}, "on_each_pair's_order": {"agree": 6, "disagree": 0}, "mean_difference": -0.143, "mean_absolute_difference_as_percent_of_the_mean_size": 1.7, "mean_absolute_difference_in_changes_between_members_as_percent_of_their_mean_size": 6.1}}}, {"quantity": "the adiabatic ionisation energy, in eV", "methods_and_checks": ["Single points in PySCF, in a triple-zeta basis with diffuse functions (quadruple zeta for CCSD(T)), on ωB97X-D3(BJ) structures, with a shared spin–orbit shift and, unless the value is vertical, zero-point energy. A member may never have been made. Each ion has the lowest form that any start reached. Other isomers weren't searched for, and may lie lower. The check that follows covers only the members that are marked as within it. On 23 measured adiabatic ionisation energies of transition metals' compounds (small oxides, carbonyls, Cp compounds and three monofluorides), ωB97M-V is off by a mean of 0.22 eV (2.9%), which passes the limit of 5% that was set beforehand, as do its trends."], "members": [{"member": "Re(OH)", "ωB97M-V": 7.94, "PBE0-D3(BJ)": 7.57, "r²SCAN-D4": 7.5, "B2GP-PLYP-D3(BJ)": 7.8, "CCSD(T)": 7.78}, {"member": "ReO(OH)", "ωB97M-V": 8.56, "PBE0-D3(BJ)": 8.31, "r²SCAN-D4": 8.26, "B2GP-PLYP-D3(BJ)": 8.41, "CCSD(T)": 8.39}, {"member": "ReO2(OH)", "ωB97M-V": 9.58, "PBE0-D3(BJ)": 9.38, "r²SCAN-D4": 9.22, "B2GP-PLYP-D3(BJ)": 9.38, "CCSD(T)": 9.47}, {"member": "ReO3(OH)", "ωB97M-V": 11.6, "PBE0-D3(BJ)": 11.5, "r²SCAN-D4": 11.44, "B2GP-PLYP-D3(BJ)": 11.87, "CCSD(T)": 11.69}], "agreement": {"margin": 0.05, "all methods": {"on_each_member's_sign": {"agree": 4, "disagree": 0}, "on_each_pair's_order": {"agree": 6, "disagree": 0}}, "PBE0-D3(BJ) against ωB97M-V": {"on_each_member's_sign": {"agree": 4, "disagree": 0}, "on_each_pair's_order": {"agree": 6, "disagree": 0}, "mean_difference": -0.23, "mean_absolute_difference_as_percent_of_the_mean_size": 2.4, "mean_absolute_difference_in_changes_between_members_as_percent_of_their_mean_size": 7.2}, "r²SCAN-D4 against ωB97M-V": {"on_each_member's_sign": {"agree": 4, "disagree": 0}, "on_each_pair's_order": {"agree": 6, "disagree": 0}, "mean_difference": -0.315, "mean_absolute_difference_as_percent_of_the_mean_size": 3.3, "mean_absolute_difference_in_changes_between_members_as_percent_of_their_mean_size": 7.5}, "B2GP-PLYP-D3(BJ) against ωB97M-V": {"on_each_member's_sign": {"agree": 4, "disagree": 0}, "on_each_pair's_order": {"agree": 6, "disagree": 0}, "mean_difference": -0.055, "mean_absolute_difference_as_percent_of_the_mean_size": 2.0, "mean_absolute_difference_in_changes_between_members_as_percent_of_their_mean_size": 11.8}, "CCSD(T) against ωB97M-V": {"on_each_member's_sign": {"agree": 4, "disagree": 0}, "on_each_pair's_order": {"agree": 6, "disagree": 0}, "mean_difference": -0.0875, "mean_absolute_difference_as_percent_of_the_mean_size": 1.4, "mean_absolute_difference_in_changes_between_members_as_percent_of_their_mean_size": 6.9}}}, {"quantity": "the adiabatic electron affinity, in eV", "methods_and_checks": ["Single points in PySCF, in a triple-zeta basis with diffuse functions (quadruple zeta for CCSD(T)), on ωB97X-D3(BJ) structures, with a shared spin–orbit shift and, unless the value is vertical, zero-point energy. A member may never have been made. Each ion has the lowest form that any start reached. Other isomers weren't searched for, and may lie lower. The check that follows covers only the members that are marked as within it. On 36 measured adiabatic electron affinities of transition metals' compounds (mostly oxides and carbonyls, with only two halides), ωB97M-V is off by a mean of 0.20 eV (9.8%), which passes the limit of 12% that was set beforehand, as do its trends."], "members": [{"member": "Re(OH)", "ωB97M-V": 0.7, "PBE0-D3(BJ)": 0.72, "r²SCAN-D4": 0.74, "B2GP-PLYP-D3(BJ)": 0.68, "CCSD(T)": 0.87}, {"member": "ReO(OH)", "ωB97M-V": 1.68, "PBE0-D3(BJ)": 1.63, "r²SCAN-D4": 1.59, "B2GP-PLYP-D3(BJ)": 1.74, "CCSD(T)": 1.8}, {"member": "ReO2(OH)", "ωB97M-V": 1.88, "PBE0-D3(BJ)": 1.82, "r²SCAN-D4": 1.76, "B2GP-PLYP-D3(BJ)": 1.69, "CCSD(T)": 1.79}, {"member": "ReO3(OH)", "ωB97M-V": 1.72, "PBE0-D3(BJ)": 1.58, "r²SCAN-D4": 1.45, "B2GP-PLYP-D3(BJ)": 1.36, "CCSD(T)": 1.55}], "agreement": {"margin": 0.05, "all methods": {"on_each_member's_sign": {"agree": 4, "disagree": 0}, "on_each_pair's_order": {"agree": 4, "disagree": 0, "too_close_to_tell": 2}}, "PBE0-D3(BJ) against ωB97M-V": {"on_each_member's_sign": {"agree": 4, "disagree": 0}, "on_each_pair's_order": {"agree": 5, "disagree": 0, "too_close_to_tell": 1}, "mean_difference": -0.0575, "mean_absolute_difference_as_percent_of_the_mean_size": 4.5, "mean_absolute_difference_in_changes_between_members_as_percent_of_their_mean_size": 13.7}, "r²SCAN-D4 against ωB97M-V": {"on_each_member's_sign": {"agree": 4, "disagree": 0}, "on_each_pair's_order": {"agree": 5, "disagree": 0, "too_close_to_tell": 1}, "mean_difference": -0.11, "mean_absolute_difference_as_percent_of_the_mean_size": 8.7, "mean_absolute_difference_in_changes_between_members_as_percent_of_their_mean_size": 26.8}, "B2GP-PLYP-D3(BJ) against ωB97M-V": {"on_each_member's_sign": {"agree": 4, "disagree": 0}, "on_each_pair's_order": {"agree": 4, "disagree": 0, "too_close_to_tell": 2}, "mean_difference": -0.127, "mean_absolute_difference_as_percent_of_the_mean_size": 10.5, "mean_absolute_difference_in_changes_between_members_as_percent_of_their_mean_size": 39.9}, "CCSD(T) against ωB97M-V": {"on_each_member's_sign": {"agree": 4, "disagree": 0}, "on_each_pair's_order": {"agree": 4, "disagree": 0, "too_close_to_tell": 2}, "mean_difference": 0.0075, "mean_absolute_difference_as_percent_of_the_mean_size": 9.2, "mean_absolute_difference_in_changes_between_members_as_percent_of_their_mean_size": 34.4}}}, {"quantity": "the peak of the total cross section for ionisation by electrons, in Å²", "methods_and_checks": ["The binary-encounter-Bethe (BEB) model, on PySCF's Hartree–Fock orbitals with its threshold moved to DFT's ionisation energy, or on G₀W₀'s levels from ωB97X-D3(BJ). Both have core potentials beyond Ne. On 1 measured peak cross section of a transition metal's compound, BEB on Hartree–Fock's levels is off by 0.30 Å² (2.0%), but that is too few to judge."], "members": [{"member": "Re(OH)", "BEB on Hartree–Fock's levels": 7.13, "BEB on G₀W₀'s levels": 9.02}, {"member": "ReO(OH)", "BEB on Hartree–Fock's levels": 7.95, "BEB on G₀W₀'s levels": 9.31}, {"member": "ReO2(OH)", "BEB on Hartree–Fock's levels": 8.34, "BEB on G₀W₀'s levels": 9.83}, {"member": "ReO3(OH)", "BEB on Hartree–Fock's levels": 9.01, "BEB on G₀W₀'s levels": 10.6}], "agreement": {"BEB on G₀W₀'s levels against BEB on Hartree–Fock's levels": {"on_each_member's_sign": {"agree": 4, "disagree": 0}, "on_each_pair's_order": {"agree": 6, "disagree": 0}, "mean_difference": 1.58, "mean_absolute_difference_as_percent_of_the_mean_size": 19.5, "mean_absolute_difference_in_changes_between_members_as_percent_of_their_mean_size": 28.0}}}, {"quantity": "the mean static electronic polarisability, in Å³", "methods_and_checks": ["ωB97M-V without its VV10 term, in PySCF, with all electrons in x2c-TZVPPall and diffuse functions. The polarisability is the electronic part alone, from the dipole in small static fields. The check that follows covers only the members that are marked as within it. On 16 measured polarisabilities (of hydrides, halides, three metallocenes and OsO4), ωB97M-V is off by a mean of 0.31 Å³ (3.6%), which passes the limit of 6% that was set beforehand, as do its trends."], "members": [{"member": "Re(OH)", "ωB97M-V": 9.54}, {"member": "ReO(OH)", "ωB97M-V": 7.98}, {"member": "ReO2(OH)", "ωB97M-V": 7.17}, {"member": "ReO3(OH)", "ωB97M-V": 7.39}]}]}